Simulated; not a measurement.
{"formula": "Ba2RhRuO6", "space_group": "C2/m", "property": "plasma frequency and Fermi velocity", "method": {"name": "r²SCAN", "program": "The DFT code and BoltzTraP2 26.3.1", "known_error": "In our tests on 28 metals, its plasma frequencies missed the measured ones by 13% in the median and were mostly too high, most of all in the magnets Fe and FeSn, at 1.7 and 2.6 times the measured."}, "notes": ["BoltzTraP2 interpolated the bands from 1098 irreducible k-points. The sums over the Fermi surface are at 300 K, without spin–orbit coupling. The plasma frequency is Drude's, unscreened. All electrons are taken to have one mean free path λ, which isn't calculated. Correlations that make electrons heavier are left out.", "These are the figures of the magnetic order that is given, and can change much with that order.", "The remaining notes are on the crystal's structure and ground state.", "Without a U, r²SCAN can turn an insulating oxide or halide with moments into a metal.", "r²SCAN can give a metal moments that are too large, or that the real one lacks, and can choose the wrong order."], "caution": "Some of these results are doubtful; see the notes after them.", "values": {"plasma_frequency_eV": 0.99, "rms_fermi_velocity_1e5_m_per_s": 2.44, "resistivity_times_mean_free_path_1e-16_ohm_m2": 140, "lowest_plasma_frequency_eV": 0.66, "highest_plasma_frequency_eV": 1.13, "resistivity_times_mean_free_path_along_best_axis_1e-16_ohm_m2": 117, "resistivity_times_mean_free_path_along_worst_axis_1e-16_ohm_m2": 212, "spin_polarisation_of_current_percent": 97}, "structure": {"cell": {"a": 9.84, "b": 5.678, "c": 5.701, "beta": 125.38}, "sites": [["Ba", "4i", 0.2502, 0, 0.7501], ["Rh", "2a", 0, 0, 0], ["Ru", "2d", 0, 0.5, 0.5], ["O", "4i", 0.2551, 0, 0.2295], ["O", "8j", 0.0134, 0.2548, 0.2687]], "relaxed_in": "r²SCAN", "starting_structure": "a calculated one from the Alexandria database"}, "ground_state": {"method": "r²SCAN", "program": "dft", "energy_above_hull_meV_per_atom": 45, "magnetic_order": "ferromagnetic"}, "notes_on_the_results": {"notes": ["The plasma frequency is 1.13 eV along c, 1.11 along b and 0.66 normal to the bc plane, with a root mean square of 0.99.", "The resistivity times λ is 117 × 10⁻¹⁶ Ω m² along c, 122 along b and 212 normal to the bc plane, with a harmonic mean of 140.", "The mean plasma frequency is 0.98 eV for the majority spin and 0.12 eV for the minority spin, which add in squares. In these sums the two spins have 0.08 and 0.00 states per eV and atom. With one relaxation time, the current's spin polarisation is 97%, in favour of the majority spin.", "In this method it has few carriers, whose number rests on a slight overlap of the bands, so these figures are only rough.", "The remaining notes are on the crystal's structure and ground state.", "The ground state leaves out spin–orbit coupling, which is strong on Ru, and can change or remove the moments, and with them the order and any gap."]}, "run_times": {"this_property": ["r²SCAN single point with band energies, 6 runs (10 atoms, 720 k-points, spin-polarised): from 17 s (bands at 150 k-points) to 71 s (bands at 549 k-points) on 16 vCPUs, summing to 4.5 min.", "BoltzTraP2, band interpolation and Boltzmann transport, 3 runs (10 atoms, 9 bands): from 5 s (150 irreducible k-points) to 8 s (1,098 irreducible k-points) on 4 vCPUs (AMD EPYC), summing to 18 s.", "Together these used 74 vCPU-minutes."]}}